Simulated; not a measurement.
{"material": "monolayer BiOI on MoSi₂(110)", "family": "contacts to monolayer semiconductors", "design": {"channel": "BiOI", "contact": "MoSi2", "face": null}, "system": "monolayer BiOI on MoSi₂(110)", "channel": "BiOI", "contact": "MoSi₂", "contact_structure": "C11b", "contact_face": "(110)", "method": "One unstrained sheet on a slab of the contact, relaxed in r²SCAN+rVV10 by our DFT code, with 0.1 eV of Gaussian smearing, from a structure that the learned potential PET-MAD had chosen and relaxed. The Fermi level and the electrostatic potential are from r²SCAN+rVV10 single points in our DFT code. The work of separation is from r²SCAN+rVV10 single points on the whole and its two parts, in our DFT code. The free sheet's HSE06 band edges, from our DFT code, with spin–orbit shifts from HSE06 runs with and without the coupling in our DFT code, are placed by the electrostatic potential at the sheet's innermost atoms. The values are the cells' weighted mean. The check against measurements used spin–orbit shifts from r²SCAN+rVV10 in VASP, and wasn't repeated with the shifts that are used here.", "check_against_measurements": {"summary": "Against published spectra of 18 monolayers on clean conductors (such as those of Bruix et al.), hole barriers were 0.20 eV off (root mean square, and 0.64 at worst), and the change from one channel to another 0.13 eV off, while three monolayer transistors' electron barriers (Xing et al. and Liu et al.) were 0.16 to 0.63 eV under the calculated ones. The change from one contact to another is much less sure: in those spectra it was 0.23 eV off, no better than predicting no change (0.20), and in devices, mostly of thicker flakes that were calculated as one sheet, it was 0.34 eV off against 0.42, a gain that rests on one laboratory's series, with only 5 of 14 large calculated changes measured at half their size or more. One more measured contact gave no result, as its relaxation didn't settle. A later comparison, with one spectrum each of MoSSe, WSSe, PtTe₂, phosphorene, arsenene and PbI₂ (such as that of Sakano et al.), was worse: their hole barriers were 0.38 eV off (0.73 for phosphorene), and a change of channel 0.41 eV, against 0.73 for predicting none. Beyond those, only the dichalcogenides of Mo and W, PtSe₂, InSe and GaSe were compared. The other properties, the metallic compounds and most of the other contacts weren't.", "properties": {"electron barrier": {"bar": "missed, with an error of 0.23 eV in a change of contact in spectra, against 0.20 for predicting no change, though it met the bar in devices and, over all the spectra, for a change of channel", "least_change_taken_as_resolved": "0.45 eV"}, "hole barrier": {"bar": "missed, with an error of 0.23 eV in a change of contact in spectra, against 0.20 for predicting no change, though it met the bar in devices and, over all the spectra, for a change of channel", "least_change_taken_as_resolved": "0.45 eV"}}, "failed": {"a barrier's change between two contacts, against spectra": "an error in a change of 0.23 eV, against a bar of 0.40 and 0.20 for predicting no change, though it beat that against devices"}}, "limits": "This is an ideal, clean and static contact to an undoped sheet, unlike a metal that is evaporated straight onto one. The free sheet's edges are moved rigidly, which leaves out the contact's screening of the gap and the mixing of their states. Barriers read from transistors can be far lower. Only pure Fe, Co and Ni have spin, and no charge density wave is looked for, though a contact's free top layer can relax into one. The sheet can shift one thin slab's work function by up to about 0.3 eV.", "caution": "Some of these results are doubtful; see the notes after them.", "definitions": "The electron barrier is the sheet's conduction edge less the Fermi level, and the hole barrier the Fermi level less its valence edge. The spacing is between the two facing planes of atoms. The work of separation parts the two without letting either relax.", "free_sheet": {"structure": "matlockite type", "lattice_A": [3.984, 3.984], "ionisation_energy_eV": 6.767, "electron_affinity_eV": 4.824}, "values": {"electron_barrier_eV": -0.687, "hole_barrier_eV": 2.63, "work_function_of_slab_underside_eV": 4.191, "vacuum_level_change_on_adding_sheet_eV": -0.024, "rigid_work_of_separation_J_per_m2": 0.632, "spacing_between_outer_planes_A": 3.019}, "cells": [{"contact_thickness": "4 planes", "contact_strains": [0.0186, 0.0091], "area_A2": 127.01, "weight": 0.5, "values": {"electron_barrier_eV": -0.674, "hole_barrier_eV": 2.617, "work_function_of_slab_underside_eV": 4.209, "vacuum_level_change_on_adding_sheet_eV": -0.028, "rigid_work_of_separation_J_per_m2": 0.623, "spacing_between_outer_planes_A": 3.026}, "largest_force_eV_per_A": 0.029, "structure_from_learned_potential": {"cell_A": [[-7.969, 0.0, 0.0], [-3.984, -15.938, 0.0], [0.0, 0.0, 30.015]], "symbols": ["Bi", "I", "Bi", "O", "O", "I", "Bi", "I", "Bi", "O", "O", "I", "Bi", "I", "Bi", "O", "O", "I", "Bi", "I", "Bi", "O", "O", "I", "Bi", "I", "Bi", "O", "O", "I", "Bi", "I", "Bi", "O", "O", "I", "Bi", "I", "Bi", "O", "O", "I", "Bi", "I", "Bi", "O", "O", "I", "Mo", "Mo", "Mo", "Mo", "Mo", "Mo", "Mo", "Si", "Si", "Si", "Si", "Si", "Si", "Si", "Si", "Si", "Si", "Si", "Si", "Si", "Si", "Mo", "Mo", "Mo", "Mo", "Mo", "Mo", "Mo", "Si", "Si", "Si", "Si", "Si", "Si", "Si", "Si", "Si", "Si", "Si", "Si", "Si", "Si", "Mo", "Mo", "Mo", "Mo", "Mo", "Mo", "Mo", "Si", "Si", "Si", "Si", "Si", "Si", "Si", "Si", "Si", "Si", "Si", "Si", "Si", "Si", "Mo", "Mo", "Mo", "Mo", "Mo", "Mo", "Mo", "Si", "Si", "Si", "Si", "Si", "Si", "Si", "Si", "Si", "Si", "Si", "Si", "Si", "Si"], "positions_A": [[-19.918, -27.566, 21.158], [-17.928, -25.565, 22.98], [-17.948, -25.62, 18.669], [-19.919, -25.591, 19.876], [-17.919, -27.579, 19.905], [-19.897, -27.675, 16.886], [-19.918, -23.574, 21.08], [-17.928, -21.607, 22.94], [-17.93, -21.602, 18.628], [-19.921, -21.612, 19.811], [-17.926, -23.593, 19.82], [-19.907, -23.888, 16.63], [-19.92, -19.598, 21.07], [-17.928, -17.652, 22.977], [-17.911, -17.583, 18.668], [-19.921, -17.62, 19.856], [-17.93, -19.619, 19.817], [-19.916, -19.884, 16.527], [-15.935, -27.573, 21.141], [-13.942, -25.565, 22.979], [-13.926, -25.615, 18.675], [-15.931, -25.59, 19.86], [-13.948, -27.578, 19.902], [-15.923, -27.497, 16.566], [-15.937, -23.604, 21.072], [-13.944, -21.608, 22.939], [-13.945, -21.602, 18.632], [-15.935, -21.598, 19.813], [-13.944, -23.593, 19.819], [-15.931, -23.34, 16.533], [-15.938, -19.628, 21.078], [-13.945, -17.652, 22.977], [-13.963, -17.588, 18.672], [-15.936, -17.618, 19.874], [-13.943, -19.618, 19.817], [-15.938, -19.333, 16.635], [-15.936, -15.635, 21.156], [-13.945, -13.64, 23.015], [-13.961, -13.634, 18.725], [-15.935, -13.635, 19.931], [-13.937, -15.632, 19.902], [-15.936, -15.53, 16.879], [-11.951, -15.627, 21.139], [-9.956, -13.64, 23.015], [-9.942, -13.629, 18.725], [-11.948, -13.635, 19.911], [-9.966, -15.63, 19.9], [-11.948, -15.725, 16.564], [-0.001, 0.001, 13.695], [-3.986, -2.308, 13.662], [-3.984, -6.851, 13.691], [-3.984, -11.391, 13.695], [-7.97, -4.538, 13.69], [-7.968, -9.079, 13.663], [-7.969, -13.664, 13.637], [-10.58, -13.638, 13.708], [-6.625, -15.914, 13.694], [-2.628, -4.55, 13.685], [-2.617, -9.104, 13.689], [-6.607, -2.235, 13.709], [-6.621, -6.78, 13.701], [-6.632, -11.344, 13.701], [-9.307, -11.408, 13.694], [-5.356, -13.681, 13.708], [-1.366, -2.277, 13.689], [-9.323, -6.83, 13.681], [-5.317, -0.039, 13.698], [-5.329, -4.601, 13.7], [-5.345, -9.148, 13.714], [-5.977, -1.138, 11.464], [-1.992, -3.415, 11.464], [-1.992, -7.969, 11.464], [-9.961, -12.523, 11.464], [-5.977, -5.692, 11.464], [-5.977, -10.246, 11.464], [-5.977, -14.799, 11.464], [-8.625, -14.786, 11.495], [-0.656, -1.125, 11.495], [-8.625, -5.679, 11.495], [-8.625, -10.233, 11.495], [-4.641, -3.402, 11.495], [-4.641, -7.956, 11.495], [-4.641, -12.51, 11.495], [-7.312, -12.536, 11.495], [-11.297, -14.812, 11.495], [-7.312, -3.428, 11.495], [-7.312, -7.982, 11.495], [-3.328, -1.151, 11.495], [-3.328, -5.705, 11.495], [-3.328, -10.259, 11.495], [-3.984, -2.277, 9.254], [-7.969, -4.554, 9.254], [-7.969, -9.107, 9.254], [-7.969, -13.661, 9.254], [-3.984, -6.83, 9.254], [-3.984, -11.384, 9.254], [0.0, 0.0, 9.254], [-6.633, -15.925, 9.215], [-6.633, -2.264, 9.215], [-6.633, -6.818, 9.215], [-6.633, -11.371, 9.215], [-2.649, -4.541, 9.215], [-2.649, -9.094, 9.215], [-10.618, -13.648, 9.215], [-5.32, -13.674, 9.215], [-5.32, -0.013, 9.215], [-5.32, -4.567, 9.215], [-5.32, -9.12, 9.215], [-1.336, -2.29, 9.215], [-9.305, -6.844, 9.215], [-9.305, -11.397, 9.215], [-1.992, -3.415, 7.078], [-5.977, -5.692, 7.078], [-5.977, -10.246, 7.078], [-5.977, -14.799, 7.078], [-1.992, -7.969, 7.078], [-9.961, -12.523, 7.078], [-5.977, -1.138, 7.078], [-0.656, -1.125, 7.0], [-4.641, -3.402, 7.0], [-4.641, -7.956, 7.0], [-4.641, -12.51, 7.0], [-8.625, -5.679, 7.0], [-8.625, -10.233, 7.0], [-8.625, -14.786, 7.0], [-11.297, -14.812, 7.0], [-3.328, -1.151, 7.0], [-3.328, -5.705, 7.0], [-3.328, -10.259, 7.0], [-7.312, -3.428, 7.0], [-7.312, -7.982, 7.0], [-7.312, -12.536, 7.0]]}, "structure_after_dft": {"cell_A": [[-7.969, 0.0, 0.0], [-3.984, -15.938, 0.0], [0.0, 0.0, 30.015]], "symbols": ["Bi", "I", "Bi", "O", "O", "I", "Bi", "I", "Bi", "O", "O", "I", "Bi", "I", "Bi", "O", "O", "I", "Bi", "I", "Bi", "O", "O", "I", "Bi", "I", "Bi", "O", "O", "I", "Bi", "I", "Bi", "O", "O", "I", "Bi", "I", "Bi", "O", "O", "I", "Bi", "I", "Bi", "O", "O", "I", "Mo", "Mo", "Mo", "Mo", "Mo", "Mo", "Mo", "Si", "Si", "Si", "Si", "Si", "Si", "Si", "Si", "Si", "Si", "Si", "Si", "Si", "Si", "Mo", "Mo", "Mo", "Mo", "Mo", "Mo", "Mo", "Si", "Si", "Si", "Si", "Si", "Si", "Si", "Si", "Si", "Si", "Si", "Si", "Si", "Si", "Mo", "Mo", "Mo", "Mo", "Mo", "Mo", "Mo", "Si", "Si", "Si", "Si", "Si", "Si", "Si", "Si", "Si", "Si", "Si", "Si", "Si", "Si", "Mo", "Mo", "Mo", "Mo", "Mo", "Mo", "Mo", "Si", "Si", "Si", "Si", "Si", "Si", "Si", "Si", "Si", "Si", "Si", "Si", "Si", "Si"], "positions_A": [[-19.92, -27.576, 21.116], [-17.927, -25.572, 22.922], [-17.946, -25.616, 18.649], [-19.922, -25.6, 19.86], [-17.919, -27.584, 19.884], [-19.908, -27.656, 16.91], [-19.919, -23.58, 21.062], [-17.929, -21.607, 22.894], [-17.93, -21.61, 18.614], [-19.924, -21.625, 19.807], [-17.926, -23.594, 19.822], [-19.904, -23.835, 16.7], [-19.919, -19.604, 21.054], [-17.932, -17.644, 22.918], [-17.913, -17.598, 18.644], [-19.927, -17.629, 19.847], [-17.932, -19.622, 19.817], [-19.923, -19.824, 16.64], [-15.938, -27.582, 21.113], [-13.942, -25.572, 22.925], [-13.934, -25.612, 18.661], [-15.931, -25.588, 19.852], [-13.952, -27.58, 19.881], [-15.934, -27.521, 16.67], [-15.94, -23.61, 21.058], [-13.945, -21.607, 22.896], [-13.945, -21.61, 18.626], [-15.934, -21.592, 19.807], [-13.945, -23.594, 19.818], [-15.936, -23.406, 16.64], [-15.94, -19.636, 21.059], [-13.948, -17.644, 22.922], [-13.956, -17.604, 18.657], [-15.937, -17.615, 19.855], [-13.945, -19.622, 19.815], [-15.955, -19.376, 16.688], [-15.939, -15.641, 21.114], [-13.947, -13.64, 22.948], [-13.955, -13.64, 18.693], [-15.937, -13.639, 19.897], [-13.938, -15.636, 19.878], [-15.952, -15.55, 16.903], [-11.952, -15.634, 21.11], [-9.959, -13.64, 22.948], [-9.95, -13.635, 18.692], [-11.953, -13.639, 19.888], [-9.97, -15.632, 19.881], [-11.957, -15.707, 16.668], [0.001, 0.009, 13.704], [-3.986, -2.312, 13.686], [-3.983, -6.855, 13.698], [-3.986, -11.391, 13.706], [-7.97, -4.527, 13.698], [-7.968, -9.072, 13.684], [-7.969, -13.662, 13.653], [-10.577, -13.638, 13.717], [-6.63, -15.905, 13.704], [-2.628, -4.548, 13.691], [-2.615, -9.1, 13.701], [-6.613, -2.234, 13.713], [-6.623, -6.774, 13.71], [-6.631, -11.332, 13.714], [-9.308, -11.418, 13.705], [-5.362, -13.682, 13.717], [-1.368, -2.283, 13.7], [-9.324, -6.836, 13.691], [-5.323, -0.053, 13.715], [-5.331, -4.61, 13.71], [-5.342, -9.148, 13.714], [-5.977, -1.138, 11.483], [-1.992, -3.415, 11.483], [-1.992, -7.969, 11.483], [-9.961, -12.523, 11.483], [-5.977, -5.692, 11.483], [-5.977, -10.246, 11.483], [-5.977, -14.799, 11.483], [-8.625, -14.786, 11.511], [-0.656, -1.125, 11.511], [-8.625, -5.679, 11.511], [-8.625, -10.233, 11.511], [-4.641, -3.402, 11.511], [-4.641, -7.956, 11.511], [-4.641, -12.51, 11.511], [-7.312, -12.536, 11.511], [-11.297, -14.812, 11.511], [-7.312, -3.428, 11.511], [-7.312, -7.982, 11.511], [-3.328, -1.151, 11.511], [-3.328, -5.705, 11.511], [-3.328, -10.259, 11.511], [-3.984, -2.277, 9.259], [-7.969, -4.554, 9.259], [-7.969, -9.107, 9.259], [-7.969, -13.661, 9.259], [-3.984, -6.83, 9.259], [-3.984, -11.384, 9.259], [0.0, 0.0, 9.259], [-6.633, -15.925, 9.22], [-6.633, -2.264, 9.22], [-6.633, -6.818, 9.22], [-6.633, -11.371, 9.22], [-2.649, -4.541, 9.22], [-2.649, -9.094, 9.22], [-10.618, -13.648, 9.22], [-5.32, -13.674, 9.22], [-5.32, -0.013, 9.22], [-5.32, -4.567, 9.22], [-5.32, -9.12, 9.22], [-1.336, -2.29, 9.22], [-9.305, -6.844, 9.22], [-9.305, -11.397, 9.22], [-1.992, -3.415, 7.077], [-5.977, -5.692, 7.077], [-5.977, -10.246, 7.077], [-5.977, -14.799, 7.077], [-1.992, -7.969, 7.077], [-9.961, -12.523, 7.077], [-5.977, -1.138, 7.077], [-0.656, -1.125, 7.01], [-4.641, -3.402, 7.01], [-4.641, -7.956, 7.01], [-4.641, -12.51, 7.01], [-8.625, -5.679, 7.01], [-8.625, -10.233, 7.01], [-8.625, -14.786, 7.01], [-11.297, -14.812, 7.01], [-3.328, -1.151, 7.01], [-3.328, -5.705, 7.01], [-3.328, -10.259, 7.01], [-7.312, -3.428, 7.01], [-7.312, -7.982, 7.01], [-7.312, -12.536, 7.01]]}}, {"contact_thickness": "5 planes", "contact_strains": [0.0186, 0.0091], "area_A2": 127.01, "weight": 0.5, "values": {"electron_barrier_eV": -0.701, "hole_barrier_eV": 2.644, "work_function_of_slab_underside_eV": 4.173, "vacuum_level_change_on_adding_sheet_eV": -0.02, "rigid_work_of_separation_J_per_m2": 0.642, "spacing_between_outer_planes_A": 3.012}, "largest_force_eV_per_A": 0.021, "structure_from_learned_potential": {"cell_A": [[-7.969, 0.0, 0.0], [-3.984, -15.938, 0.0], [0.0, 0.0, 32.284]], "symbols": ["Bi", "I", "Bi", "O", "O", "I", "Bi", "I", "Bi", "O", "O", "I", "Bi", "I", "Bi", "O", "O", "I", "Bi", "I", "Bi", "O", "O", "I", "Bi", "I", "Bi", "O", "O", "I", "Bi", "I", "Bi", "O", "O", "I", "Bi", "I", "Bi", "O", "O", "I", "Bi", "I", "Bi", "O", "O", "I", "Mo", "Mo", "Mo", "Mo", "Mo", "Mo", "Mo", "Si", "Si", "Si", "Si", "Si", "Si", "Si", "Si", "Si", "Si", "Si", "Si", "Si", "Si", "Mo", "Mo", "Mo", "Mo", "Mo", "Mo", "Mo", "Si", "Si", "Si", "Si", "Si", "Si", "Si", "Si", "Si", "Si", "Si", "Si", "Si", "Si", "Mo", "Mo", "Mo", "Mo", "Mo", "Mo", "Mo", "Si", "Si", "Si", "Si", "Si", "Si", "Si", "Si", "Si", "Si", "Si", "Si", "Si", "Si", "Mo", "Mo", "Mo", "Mo", "Mo", "Mo", "Mo", "Si", "Si", "Si", "Si", "Si", "Si", "Si", "Si", "Si", "Si", "Si", "Si", "Si", "Si", "Mo", "Mo", "Mo", "Mo", "Mo", "Mo", "Mo", "Si", "Si", "Si", "Si", "Si", "Si", "Si", "Si", "Si", "Si", "Si", "Si", "Si", "Si"], "positions_A": [[-19.918, -27.567, 23.428], [-17.928, -25.566, 25.248], [-17.948, -25.621, 20.938], [-19.919, -25.592, 22.145], [-17.919, -27.581, 22.174], [-19.898, -27.675, 19.154], [-19.918, -23.575, 23.348], [-17.929, -21.608, 25.209], [-17.93, -21.604, 20.895], [-19.921, -21.614, 22.079], [-17.926, -23.594, 22.088], [-19.907, -23.886, 18.899], [-19.919, -19.6, 23.338], [-17.928, -17.653, 25.245], [-17.911, -17.584, 20.937], [-19.921, -17.621, 22.124], [-17.931, -19.62, 22.085], [-19.916, -19.884, 18.792], [-15.935, -27.575, 23.41], [-13.942, -25.566, 25.248], [-13.926, -25.617, 20.944], [-15.931, -25.592, 22.128], [-13.948, -27.579, 22.171], [-15.925, -27.498, 18.831], [-15.937, -23.605, 23.34], [-13.944, -21.609, 25.207], [-13.945, -21.604, 20.899], [-15.935, -21.6, 22.081], [-13.944, -23.594, 22.087], [-15.931, -23.341, 18.798], [-15.938, -19.63, 23.346], [-13.945, -17.653, 25.246], [-13.963, -17.589, 20.942], [-15.936, -17.619, 22.143], [-13.943, -19.619, 22.085], [-15.939, -19.338, 18.905], [-15.936, -15.637, 23.426], [-13.945, -13.641, 25.284], [-13.962, -13.636, 20.994], [-15.935, -13.637, 22.2], [-13.937, -15.633, 22.171], [-15.938, -15.534, 19.149], [-11.951, -15.629, 23.408], [-9.956, -13.642, 25.284], [-9.942, -13.63, 20.994], [-11.948, -13.637, 22.178], [-9.966, -15.631, 22.169], [-11.949, -15.725, 18.828], [-0.001, 0.001, 15.954], [-3.986, -2.308, 15.922], [-3.984, -6.851, 15.95], [-3.984, -11.391, 15.954], [-7.97, -4.538, 15.948], [-7.968, -9.08, 15.922], [-7.969, -13.664, 15.895], [-10.579, -13.638, 15.977], [-6.626, -15.913, 15.963], [-2.628, -4.55, 15.953], [-2.616, -9.104, 15.958], [-6.606, -2.235, 15.978], [-6.62, -6.78, 15.97], [-6.632, -11.345, 15.969], [-9.306, -11.409, 15.962], [-5.356, -13.681, 15.977], [-1.366, -2.277, 15.958], [-9.322, -6.83, 15.949], [-5.316, -0.039, 15.967], [-5.328, -4.601, 15.969], [-5.345, -9.149, 15.983], [-5.977, -1.138, 13.723], [-1.992, -3.415, 13.723], [-1.992, -7.969, 13.723], [-9.961, -12.523, 13.723], [-5.977, -5.692, 13.723], [-5.977, -10.246, 13.723], [-5.977, -14.799, 13.723], [-8.625, -14.786, 13.754], [-0.656, -1.125, 13.754], [-8.625, -5.679, 13.754], [-8.625, -10.233, 13.754], [-4.641, -3.402, 13.754], [-4.641, -7.956, 13.754], [-4.641, -12.51, 13.754], [-7.312, -12.536, 13.754], [-11.297, -14.812, 13.754], [-7.312, -3.428, 13.754], [-7.312, -7.982, 13.754], [-3.328, -1.151, 13.754], [-3.328, -5.705, 13.754], [-3.328, -10.259, 13.754], [-3.984, -2.277, 11.494], [-7.969, -4.554, 11.494], [-7.969, -9.107, 11.494], [-7.969, -13.661, 11.494], [-3.984, -6.83, 11.494], [-3.984, -11.384, 11.494], [0.0, 0.0, 11.494], [-6.633, -15.925, 11.485], [-6.633, -2.264, 11.485], [-6.633, -6.818, 11.485], [-6.633, -11.371, 11.485], [-2.649, -4.541, 11.485], [-2.649, -9.094, 11.485], [-10.618, -13.648, 11.485], [-5.32, -13.674, 11.485], [-5.32, -0.013, 11.485], [-5.32, -4.567, 11.485], [-5.32, -9.12, 11.485], [-1.336, -2.29, 11.485], [-9.305, -6.844, 11.485], [-9.305, -11.397, 11.485], [-1.992, -3.415, 9.261], [-5.977, -5.692, 9.261], [-5.977, -10.246, 9.261], [-5.977, -14.799, 9.261], [-1.992, -7.969, 9.261], [-9.961, -12.523, 9.261], [-5.977, -1.138, 9.261], [-0.656, -1.125, 9.226], [-4.641, -3.402, 9.226], [-4.641, -7.956, 9.226], [-4.641, -12.51, 9.226], [-8.625, -5.679, 9.226], [-8.625, -10.233, 9.226], [-8.625, -14.786, 9.226], [-11.297, -14.812, 9.226], [-3.328, -1.151, 9.226], [-3.328, -5.705, 9.226], [-3.328, -10.259, 9.226], [-7.312, -3.428, 9.226], [-7.312, -7.982, 9.226], [-7.312, -12.536, 9.226], [-7.969, -4.554, 7.087], [-3.984, -6.83, 7.087], [-3.984, -11.384, 7.087], [0.0, 0.0, 7.087], [-7.969, -9.107, 7.087], [-7.969, -13.661, 7.087], [-3.984, -2.277, 7.087], [-6.633, -2.264, 7.0], [-2.649, -4.541, 7.0], [-2.649, -9.094, 7.0], [-10.618, -13.648, 7.0], [-6.633, -6.818, 7.0], [-6.633, -11.371, 7.0], [-6.633, -15.925, 7.0], [-5.32, -0.013, 7.0], [-1.336, -2.29, 7.0], [-9.305, -6.844, 7.0], [-9.305, -11.397, 7.0], [-5.32, -4.567, 7.0], [-5.32, -9.12, 7.0], [-5.32, -13.674, 7.0]]}, "structure_after_dft": {"cell_A": [[-7.969, 0.0, 0.0], [-3.984, -15.938, 0.0], [0.0, 0.0, 32.284]], "symbols": ["Bi", "I", "Bi", "O", "O", "I", "Bi", "I", "Bi", "O", "O", "I", "Bi", "I", "Bi", "O", "O", "I", "Bi", "I", "Bi", "O", "O", "I", "Bi", "I", "Bi", "O", "O", "I", "Bi", "I", "Bi", "O", "O", "I", "Bi", "I", "Bi", "O", "O", "I", "Bi", "I", "Bi", "O", "O", "I", "Mo", "Mo", "Mo", "Mo", "Mo", "Mo", "Mo", "Si", "Si", "Si", "Si", "Si", "Si", "Si", "Si", "Si", "Si", "Si", "Si", "Si", "Si", "Mo", "Mo", "Mo", "Mo", "Mo", "Mo", "Mo", "Si", "Si", "Si", "Si", "Si", "Si", "Si", "Si", "Si", "Si", "Si", "Si", "Si", "Si", "Mo", "Mo", "Mo", "Mo", "Mo", "Mo", "Mo", "Si", "Si", "Si", "Si", "Si", "Si", "Si", "Si", "Si", "Si", "Si", "Si", "Si", "Si", "Mo", "Mo", "Mo", "Mo", "Mo", "Mo", "Mo", "Si", "Si", "Si", "Si", "Si", "Si", "Si", "Si", "Si", "Si", "Si", "Si", "Si", "Si", "Mo", "Mo", "Mo", "Mo", "Mo", "Mo", "Mo", "Si", "Si", "Si", "Si", "Si", "Si", "Si", "Si", "Si", "Si", "Si", "Si", "Si", "Si"], "positions_A": [[-19.919, -27.578, 23.369], [-17.926, -25.571, 25.172], [-17.946, -25.62, 20.901], [-19.921, -25.601, 22.111], [-17.919, -27.584, 22.137], [-19.907, -27.66, 19.163], [-19.918, -23.582, 23.313], [-17.929, -21.608, 25.143], [-17.93, -21.61, 20.865], [-19.924, -21.627, 22.055], [-17.926, -23.594, 22.07], [-19.903, -23.847, 18.94], [-19.918, -19.605, 23.304], [-17.932, -17.647, 25.17], [-17.912, -17.597, 20.896], [-19.927, -17.63, 22.099], [-17.931, -19.624, 22.066], [-19.923, -19.826, 18.886], [-15.938, -27.582, 23.367], [-13.942, -25.571, 25.176], [-13.934, -25.615, 20.914], [-15.931, -25.588, 22.104], [-13.952, -27.58, 22.133], [-15.934, -27.521, 18.921], [-15.939, -23.612, 23.308], [-13.944, -21.608, 25.145], [-13.944, -21.61, 20.878], [-15.934, -21.592, 22.055], [-13.945, -23.594, 22.067], [-15.935, -23.404, 18.887], [-15.94, -19.636, 23.309], [-13.947, -17.647, 25.173], [-13.956, -17.603, 20.91], [-15.936, -17.616, 22.107], [-13.945, -19.624, 22.064], [-15.955, -19.367, 18.929], [-15.939, -15.641, 23.367], [-13.946, -13.641, 25.201], [-13.953, -13.642, 20.947], [-15.937, -13.64, 22.151], [-13.938, -15.638, 22.131], [-15.952, -15.548, 19.156], [-11.951, -15.636, 23.364], [-9.959, -13.641, 25.201], [-9.951, -13.636, 20.946], [-11.952, -13.64, 22.143], [-9.97, -15.634, 22.134], [-11.956, -15.707, 18.919], [0.001, 0.008, 15.962], [-3.986, -2.313, 15.945], [-3.983, -6.856, 15.956], [-3.986, -11.391, 15.963], [-7.97, -4.527, 15.955], [-7.968, -9.071, 15.943], [-7.969, -13.662, 15.911], [-10.575, -13.637, 15.982], [-6.629, -15.905, 15.969], [-2.629, -4.55, 15.954], [-2.616, -9.101, 15.964], [-6.612, -2.234, 15.976], [-6.622, -6.774, 15.974], [-6.63, -11.332, 15.979], [-9.308, -11.419, 15.97], [-5.364, -13.683, 15.982], [-1.368, -2.282, 15.963], [-9.324, -6.835, 15.953], [-5.324, -0.053, 15.979], [-5.332, -4.609, 15.973], [-5.343, -9.149, 15.978], [-5.977, -1.138, 13.743], [-1.992, -3.415, 13.743], [-1.992, -7.969, 13.743], [-9.961, -12.523, 13.743], [-5.977, -5.692, 13.743], [-5.977, -10.246, 13.743], [-5.977, -14.799, 13.743], [-8.625, -14.786, 13.772], [-0.656, -1.125, 13.772], [-8.625, -5.679, 13.772], [-8.625, -10.233, 13.772], [-4.641, -3.402, 13.772], [-4.641, -7.956, 13.772], [-4.641, -12.51, 13.772], [-7.312, -12.536, 13.772], [-11.297, -14.812, 13.772], [-7.312, -3.428, 13.772], [-7.312, -7.982, 13.772], [-3.328, -1.151, 13.772], [-3.328, -5.705, 13.772], [-3.328, -10.259, 13.772], [-3.984, -2.277, 11.512], [-7.969, -4.554, 11.512], [-7.969, -9.107, 11.512], [-7.969, -13.661, 11.512], [-3.984, -6.83, 11.512], [-3.984, -11.384, 11.512], [0.0, 0.0, 11.512], [-6.633, -15.925, 11.501], [-6.633, -2.264, 11.501], [-6.633, -6.818, 11.501], [-6.633, -11.371, 11.501], [-2.649, -4.541, 11.501], [-2.649, -9.094, 11.501], [-10.618, -13.648, 11.501], [-5.32, -13.674, 11.501], [-5.32, -0.013, 11.501], [-5.32, -4.567, 11.501], [-5.32, -9.12, 11.501], [-1.336, -2.29, 11.501], [-9.305, -6.844, 11.501], [-9.305, -11.397, 11.501], [-1.992, -3.415, 9.273], [-5.977, -5.692, 9.273], [-5.977, -10.246, 9.273], [-5.977, -14.799, 9.273], [-1.992, -7.969, 9.273], [-9.961, -12.523, 9.273], [-5.977, -1.138, 9.273], [-0.656, -1.125, 9.238], [-4.641, -3.402, 9.238], [-4.641, -7.956, 9.238], [-4.641, -12.51, 9.238], [-8.625, -5.679, 9.238], [-8.625, -10.233, 9.238], [-8.625, -14.786, 9.238], [-11.297, -14.812, 9.238], [-3.328, -1.151, 9.238], [-3.328, -5.705, 9.238], [-3.328, -10.259, 9.238], [-7.312, -3.428, 9.238], [-7.312, -7.982, 9.238], [-7.312, -12.536, 9.238], [-7.969, -4.554, 7.098], [-3.984, -6.83, 7.098], [-3.984, -11.384, 7.098], [0.0, 0.0, 7.098], [-7.969, -9.107, 7.098], [-7.969, -13.661, 7.098], [-3.984, -2.277, 7.098], [-6.633, -2.264, 7.02], [-2.649, -4.541, 7.02], [-2.649, -9.094, 7.02], [-10.618, -13.648, 7.02], [-6.633, -6.818, 7.02], [-6.633, -11.371, 7.02], [-6.633, -15.925, 7.02], [-5.32, -0.013, 7.02], [-1.336, -2.29, 7.02], [-9.305, -6.844, 7.02], [-9.305, -11.397, 7.02], [-5.32, -4.567, 7.02], [-5.32, -9.12, 7.02], [-5.32, -13.674, 7.02]]}}], "notes_on_the_results": {"notes": ["in the slab's own method the sheet's conduction edge lies at −0.53 eV from the Fermi level, so with 0.1 eV of smearing electrons enter that band and hold the Fermi level there; the electron barrier uses HSE06's edge with its spin–orbit shift, which lies at −0.16 eV from that one", "a negative electron barrier means that there is none, and its size is overstated, by up to 0.16 eV, since in the slab's own method, which has no spin–orbit coupling, that band begins to fill so much later", "some of the sheet's atoms lie about a bond's length from the contact's, so mixed states may lie in its gap"]}, "run_times": ["starting structure from the learned potential PET-MAD, 2 runs (132 to 153 atoms): 96 to 103 s each on 16 vCPUs (AMD EPYC).", "r²SCAN+rVV10 relaxation in our DFT code, 2 runs (132 to 153 atoms): 428 to 1,046 s each on 60 vCPUs (AMD EPYC, Intel Xeon).", "r²SCAN+rVV10 single point in our DFT code, 2 runs (132 to 153 atoms): 306 to 394 s each on 60 vCPUs (AMD EPYC).", "r²SCAN+rVV10 single points on the whole and its two parts in our DFT code, 2 runs (132 to 153 atoms): 338 to 432 s each on 60 vCPUs (AMD EPYC, Intel Xeon).", "HSE06 run on the free sheet of BiOI for its spin–orbit shifts, without the coupling, started from r²SCAN, in our DFT code (6 atoms): 30 s on 16 vCPUs (Intel Xeon).", "HSE06 run on the free sheet of BiOI for its spin–orbit shifts, with the coupling, started from r²SCAN, in our DFT code (6 atoms): 369 s on 16 vCPUs (Intel Xeon)."]}